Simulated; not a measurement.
{"formula": "SnGe2Si", "space_group": "I-42d", "property": "dielectric response", "method": {"name": "r²SCAN perturbation theory, at 0 K", "program": "dft", "known_error": "In our tests against measurements, in r²SCAN, electronic permittivities of main-group and closed-shell compounds were typically 4% too high (65 crystals), and static ones under 20 were 4% off (85, mostly measured at room temperature)."}, "notes": ["In our tests on crystals that have gaps under 1.5 eV and no Pb or Bi, the electronic permittivity was up to 40% off.", "The indices and the reflectance, at normal incidence, hold well below the gap and above the vibrations, and the polarisability is by Clausius and Mossotti's relation. A single permittivity is a mean over directions, and the single index and the reflectance follow from the mean electronic permittivity. The principal indices are listed lowest first, and the birefringence is their spread.", "Tensors have x along a and y in the plane of a and b, and a Born tensor is that of the atom at its site's listed position, with a row for each direction of the field.", "The listed frequencies are harmonic, at Γ and transverse, with each degenerate set given once. Stability away from Γ wasn't calculated.", "The static permittivity is for a cell that keeps its shape, so it leaves out any part from a piezoelectric strain.", "The values leave out spin–orbit coupling."], "caution": "Some of these results are doubtful; see the notes after them.", "structure": {"cell": {"a": 5.837, "c": 11.575}, "sites": [["Sn", "4a", 0, 0, 0], ["Ge", "8d", 0.2837, 0.25, 0.125], ["Si", "4b", 0, 0, 0.5]], "relaxed_in": "r²SCAN", "starting_structure": "a calculated one from the Alexandria database"}, "values": {"static_permittivity": 16.5, "electronic_permittivity": 16.2, "ionic_permittivity": 0.34, "refractive_index": 4.02, "principal_refractive_indices": [4.001, 4.03, 4.03], "birefringence": 0.029, "reflectance_below_the_gap": 0.362, "electronic_polarisability_Å3_per_formula_unit": 19.6, "static_permittivity_tensor": [[16.5, 0, 0], [0, 16.5, 0], [0, 0, 16.4]], "electronic_permittivity_tensor": [[16.2, 0, 0], [0, 16.2, 0], [0, 0, 16.0]], "born_charges_e": [{"site": "Sn", "mean": 1.01, "tensor": [[0.98, -0.26, 0], [0.26, 0.98, 0], [0, 0, 1.07]]}, {"site": "Ge", "mean": -0.59, "tensor": [[-0.59, 0, 0], [0, -0.57, 0.11], [0, 0.19, -0.62]]}, {"site": "Si", "mean": 0.18, "tensor": [[0.18, 0.29, 0], [-0.29, 0.18, 0], [0, 0, 0.18]]}], "infrared_active_frequencies_cm-1": [72, 108, 122, 202, 228, 234, 351, 386, 391], "permittivity_that_each_adds": [0.01, 0.12, 0.1, 0.02, 0.04, 0.02, 0.02, 0.01, 0.01], "other_optical_frequencies_cm-1": [100, 194, 194, 221, 227, 376], "highest_polar_longitudinal_frequency_cm-1": 391}, "ground_state": {"method": "r²SCAN", "program": "dft", "energy_above_hull_meV_per_atom": 38, "magnetic_order": "none"}, "notes_on_the_results": {"notes": ["The k-mesh may be coarse for the vibrations. It wasn't refined further, since a small error in their forces would change the static permittivity by under 4%.", "The least direct gap is only 0.78 eV in r²SCAN, whose gaps are usually too narrow, so the electronic permittivity and the figures that follow from it may be too large. In our tests r²SCAN's ε∞ was 7% above measurement in GaAs, but 29% in Cu₂O, whose band edge has d states.", "Of the 0.34 that the ions add to the mean permittivity, 0.12 comes from the vibration at 108 cm⁻¹ (kinetic energy 54% Ge, 29% Sn and 17% Si), 0.10 from that at 122 cm⁻¹ (70% Ge, 17% Si and 13% Sn) and 0.04 from that at 228 cm⁻¹ (59% Ge and 40% Sn). The polar vibrations' mean frequency, weighted by what each adds and taken over inverse squares, is 132 cm⁻¹. That leaves out those under 108 cm⁻¹, which together add only 0.01.", "The lowest optical vibration's kinetic energy is 55% Sn and 42% Ge, and the highest one's 73% Si and 27% Ge.", "The remaining notes are on the crystal's structure and ground state.", "At its size, the gap in r²SCAN is typically 20 to 40% too narrow, by our tests, and can be under half the real one."]}, "run_times": {"this_property": ["r²SCAN DFPT Γ-point phonons, permittivity and Born charges with their ground state (8 atoms, 200 k-points, 2,025-point k-mesh for the density and further k-points of its own for the field's response): 1.8 min on 16 vCPUs (AMD EPYC)."]}}